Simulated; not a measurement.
{"subject": "Diffusion of one In adatom at a B step (with a triangular microfacet) of Zr(0001)", "series": ["Adatoms at a B step (with a triangular microfacet) of Zr(0001), in which the adatom changes", "In adatoms at a B step (with a triangular microfacet) of metals' close-packed faces, in which the substrate's metal changes"], "substrate": "The cell has Zr₁₀₈ and one adatom, in 9.55 × 22.64 Å at 90°, and is 26.2 Å high. It was cut from the hcp crystal (a = 3.185 Å in PBEsol, and r²SCAN+rVV10's c/a of 1.589), with close-packed rows along x, and its lowest 54 atoms are held. The slab is the vicinal (1 0 -1 8) face, whose straight steps have no kinks and lie only four or five rows apart. The clean slab was relaxed in each semilocal method, also from one random shake, which found nothing lower by over 0.02 eV. No other reconstruction was tried, whatever the real face does.", "method": {"PBEsol": "Plane-wave PAW in the DFT code, with a cutoff of 420 eV (the middle of a smooth one), 3 × 2 k-points shifted off Γ, Gaussian smearing of 0.15 eV extrapolated to zero, and a dipole correction. Sites and saddles were run without spin, unless a test of each found a lower magnetic state. Each site and saddle is converged to 0.03 eV/Å on DFT's own forces, and each saddle's DFT curvature along its path is negative or nearly zero, unless a doubt says otherwise. Forces had an SCF tolerance of 1e-6 eV an atom, which is looser than the default. Each energy had the default, and the program's search for lower electronic states. In a magnetic slab that search keeps the order of the slab's moments.", "r²SCAN+rVV10": "Converged in the same way at its own lattice constant (+1.5%), with a cutoff of 450 eV. Its points began at PBEsol's, and it had no search of its own for other sites or paths.", "RPBE": "Converged in the same way at its own lattice constant (+2.4%), with a cutoff of 420 eV. Its points began at PBEsol's, and it had no search of its own for other sites or paths.", "search": "The learned potential PET-MAD-S v1.6.0 and then PET-OMAD-S v1.0.0, corrected to this case's 51 PBEsol points, proposed the structures. From 22 unlike places it found 5 sites and traced 3 paths between sites, and 1 exchange with one surface atom, of which DFT followed the lowest if it came within about 0.6 eV of the hops. Every energy here is DFT's, but which sites a saddle joins, and the stability of each point in other directions, rest on that corrected potential.", "left_out": "The energies have no zero-point or thermal part, and no spin–orbit coupling. The cell is neutral, and the surface has no defects but those named."}, "known_errors": ["Against 5 measured barriers along steps, r²SCAN+rVV10's median error is 35% (0.27 eV), and against 10 measured Ehrlich–Schwoebel barriers it is 0.15 eV (120% of their mean size), with 0.68 eV the worst. PBEsol's are 39% and 136%, and RPBE's 30% and 98%. Always guessing the median measured value would err by 18% and 0.05 eV (44%), so both miss our marks. It was noticed afterwards that one measured descent probably counts from a trap at the step's brink. Counted so, r²SCAN+rVV10's median error falls to 0.10 eV (85%), which still misses. Real steps have kinks, at which descent can be easier. On flat faces, mostly of metals, r²SCAN+rVV10's barriers have a median error of 26% against 87 measurements, which misses our mark of 20%.", "Against 26 measured adsorption energies of metal atoms, nearly all on metals, r²SCAN+rVV10's median error is 26% (0.53 eV; always guessing the measured median gives 15%), and it binds too strongly in 21. That misses our mark of 10%.", "A harder search from other starts, begun on another potential, was made for 7 random cases of this sort (1 slower one had not ended, and may do worse). It changed none of 27 barriers by over 0.03 eV, and 1 more had a value in only one of the searches. Rearranged structures are only met by chance, and it met one over 0.1 eV below the usual search's lowest in none of those cases.", "In 4 random cases at steps, one more layer with a finer k-mesh and more vacuum changed barriers by a mean of 0.02 eV (4% of their mean size) and at most 0.05 eV, and adsorption energies by a mean of 0.01 eV (1% or less of their mean size) and at most 0.01 eV. It changed one case's Ehrlich–Schwoebel barriers by more, from +0.09 to -0.06 eV by a hop, and from -0.07 to -0.16 by exchange. Wider terraces weren't tried. "], "meanings": "An adsorption energy is from the clean slab and the free atom, and is negative where the atom binds. The terrace's hop runs along the step, between the first and second rows behind the edge's own. A barrier for descending counts from the lowest site at the brink, or from the terrace's if the brink has none. An Ehrlich–Schwoebel barrier is the descent's saddle less that of the terrace's hop. In an exchange the adatom takes the place of an atom of the edge, and pushes it out to the step's foot. Exchange on the terrace and along the foot isn't covered, though on some (100) faces it is the terrace's easier move.", "doubts": ["Some of these results are doubtful; see the notes after them."], "energies_eV": {"barrier for hopping on the terrace": {"r²SCAN+rVV10": 0.177}, "barrier for hopping along the step's foot": {"PBEsol": 0.213, "r²SCAN+rVV10": 0.322, "RPBE": 0.223}, "barrier for descending by a hop": {"PBEsol": 0.868, "r²SCAN+rVV10": 0.817, "RPBE": 0.732}, "Ehrlich–Schwoebel barrier, by a hop": {"PBEsol": 0.764, "r²SCAN+rVV10": 0.64, "RPBE": 0.609}, "barrier for descending by exchange": {"PBEsol": 0.096, "r²SCAN+rVV10": 0.067, "RPBE": 0.135}, "Ehrlich–Schwoebel barrier, by exchange": {"PBEsol": -0.007, "r²SCAN+rVV10": -0.111, "RPBE": 0.012}, "energy at the step's foot, from the terrace": {"PBEsol": -0.545, "r²SCAN+rVV10": -0.706, "RPBE": -0.466}, "adsorption energy at the step's foot": {"PBEsol": -3.759, "r²SCAN+rVV10": -3.837, "RPBE": -2.983}}, "agreement_between_methods": ["The barrier for hopping along the step's foot spans 0.109 eV among these 3 methods, or 43% of their mean size.", "The adsorption energy at the step's foot spans 0.854 eV among these 3 methods, or 24% of their mean size.", "Of descent by a hop and descent by exchange, descent by exchange is lower in PBEsol, r²SCAN+rVV10 and RPBE."], "rates_per_second": {"about": "At 25, 100, 250 and 400 °C, for crossing one copy of that saddle from the site that its barrier counts from, by transition-state theory with no tunnelling or recrossing. Every method takes PBEsol's prefactors, which treat the adatom alone, on a held slab, as a quantum harmonic oscillator. The prefactors haven't been checked against measurements, and an error of 0.1 eV in a barrier changes a rate 49-fold at 25 °C and 5.6-fold at 400 °C.", "hopping on the terrace": {"prefactor": "2.2e12, 2.2e12, 2.2e12, 2.2e12 (from vibrations of 1.6, 1.6 and 3.2 THz at the site, and 1.2 and 3.1 THz across the saddle)", "note": "The barrier is under 3 kT from 400 °C in RPBE. The motion is then no longer by separate hops, and the rate is only a scale.", "PBEsol": "1.7e9, 7.2e9, 3.7e10, 9.2e10", "r²SCAN+rVV10": "2.2e9, 8.9e9, 4.3e10, 1.0e11", "RPBE": "3.7e9, 1.3e10, 5.8e10, 1.3e11", "fastest_over_slowest": "2.2, 1.9, 1.6, 1.4"}, "hopping along the step's foot": {"prefactor": "1.6e12, 1.6e12, 1.6e12, 1.6e12 (from vibrations of 1.7, 2.9 and 3.1 THz at the site, and 2.7 and 3.3 THz across the saddle)", "PBEsol": "4.1e8, 2.1e9, 1.4e10, 4.1e10", "r²SCAN+rVV10": "5.8e6, 7.2e7, 1.3e9, 6.3e9", "RPBE": "2.7e8, 1.6e9, 1.1e10, 3.5e10", "fastest_over_slowest": "70, 30, 11, 6.5"}, "descending by a hop": {"prefactor": "1.8e12, 1.8e12, 1.8e12, 1.8e12 (from vibrations of 1.5, 1.6 and 3.2 THz at the site, and 1.5 and 2.8 THz across the saddle)", "PBEsol": "3.8e-3, 3.3e0, 7.6e3, 5.6e5", "r²SCAN+rVV10": "2.7e-2, 1.6e1, 2.4e4, 1.3e6", "RPBE": "7.5e-1, 2.3e2, 1.6e5, 5.8e6", "fastest_over_slowest": "2.0e2, 69, 20, 10"}, "descending by exchange": {"prefactor": "2.2e12, 2.2e12, 2.2e12, 2.2e12 (assumed to be that for hopping on the terrace, so these rates may be tenfold off or more)", "note": "The barrier is under 3 kT from 25 °C in r²SCAN+rVV10, and from 100 °C in PBEsol, and from 250 °C in RPBE. The motion is then no longer by separate hops, and the rate is only a scale.", "PBEsol": "5.2e10, 1.1e11, 2.6e11, 4.2e11", "r²SCAN+rVV10": "1.6e11, 2.7e11, 5.0e11, 6.9e11", "RPBE": "1.1e10, 3.3e10, 1.1e11, 2.1e11", "fastest_over_slowest": "14, 8.3, 4.5, 3.2"}}, "sites_and_saddles_in_PBEsol": {"terrace site": {"nearest_neighbours_A": "1 Zr at 2.96, 1 Zr at 2.98, 1 Zr at 2.99", "distance_beyond_the_edge's_row_A": -4.52, "height_over_the_edge's_row_A": 2.4, "most_displaced_atom_of_the_slab": "Zr, by 0.10 Å", "adatom's_Hirshfeld_moment_muB": 0.0, "change_in_the_work_function_eV": 0.0, "atoms_around_the_adatom_A": "In 0.00 0.00 0.00; Zr -1.57 -0.47 -2.47; Zr 1.61 -0.47 -2.46; Zr 0.02 2.33 -1.87; Zr -3.16 2.26 -1.73; Zr 3.21 2.26 -1.73"}, "saddle on the terrace": {"nearest_neighbours_A": "1 Zr at 2.87, 2 Zr at 3.10", "distance_beyond_the_edge's_row_A": -4.07, "height_over_the_edge's_row_A": 2.41, "most_displaced_atom_of_the_slab": "Zr, by 0.21 Å", "adatom's_Hirshfeld_moment_muB": 0.0, "change_in_the_work_function_eV": 0.01, "adatom's_rough_share_of_the_motion_along_the_path": 0.87, "atoms_around_the_adatom_A": "In 0.00 0.00 0.00; Zr 0.00 -0.88 -2.74; Zr -1.59 1.84 -1.92; Zr 1.59 1.84 -1.92; Zr -3.10 -0.90 -2.44; Zr 3.11 -0.90 -2.44"}, "site at the brink": {"energy_over_the_terrace_site_eV": 0.08, "nearest_neighbours_A": "1 Zr at 2.97, 1 Zr at 2.98, 1 Zr at 3.00", "distance_beyond_the_edge's_row_A": -1.66, "height_over_the_edge's_row_A": 2.41, "most_displaced_atom_of_the_slab": "Zr, by 0.10 Å", "adatom's_Hirshfeld_moment_muB": 0.0, "change_in_the_work_function_eV": 0.05, "atoms_around_the_adatom_A": "In 0.00 0.00 0.00; Zr -0.04 2.23 -1.95; Zr 1.53 -0.42 -2.52; Zr -1.60 -0.41 -2.50; Zr 3.14 2.15 -1.90; Zr -3.23 2.15 -1.90"}, "saddle of the descent by a hop": {"energy_over_the_terrace_site_eV": 0.948, "nearest_neighbours_A": "2 Zr at 2.94", "distance_beyond_the_edge's_row_A": 1.22, "height_over_the_edge's_row_A": 2.05, "most_displaced_atom_of_the_slab": "Zr, by 0.10 Å", "adatom's_Hirshfeld_moment_muB": 0.0, "change_in_the_work_function_eV": 0.06, "adatom's_rough_share_of_the_motion_along_the_path": 0.92, "atoms_around_the_adatom_A": "In 0.00 0.00 0.00; Zr 1.62 -0.70 -2.35; Zr -1.63 -0.70 -2.35; Zr 0.00 -3.38 -2.71; Zr -0.01 0.54 -4.49; Zr 1.59 3.12 -3.67; Zr -1.60 3.12 -3.67"}, "saddle of the descent by exchange": {"energy_over_the_terrace_site_eV": 0.177, "nearest_neighbours_A": "1 Zr at 2.87, 2 Zr at 2.98", "distance_beyond_the_edge's_row_A": -1.3, "height_over_the_edge's_row_A": 2.11, "most_displaced_atom_of_the_slab": "Zr, by 0.53 Å", "adatom's_Hirshfeld_moment_muB": 0.0, "change_in_the_work_function_eV": 0.06, "adatom's_rough_share_of_the_motion_along_the_path": 0.12, "atoms_around_the_adatom_A": "In 0.00 0.00 0.00; Zr 0.00 2.27 -1.76; Zr -1.62 -1.02 -2.29; Zr 1.62 -1.02 -2.29; Zr 2.96 1.64 -1.73; Zr -2.96 1.64 -1.73"}, "site at the step's foot": {"energy_over_the_terrace_site_eV": -0.545, "nearest_neighbours_A": "1 Zr at 3.02, 2 Zr at 3.05, 2 Zr at 3.09", "distance_beyond_the_edge's_row_A": 2.61, "height_over_the_edge's_row_A": 0.05, "most_displaced_atom_of_the_slab": "Zr, by 0.13 Å", "adatom's_Hirshfeld_moment_muB": 0.0, "change_in_the_work_function_eV": 0.11, "atoms_around_the_adatom_A": "In 0.00 0.00 0.00; Zr 1.55 1.44 -2.16; Zr -1.64 1.41 -2.14; Zr 1.47 -2.61 -0.57; Zr -0.05 -1.29 -2.80; Zr -1.58 -2.59 -0.57"}, "saddle along the step's foot": {"energy_over_the_terrace_site_eV": -0.331, "nearest_neighbours_A": "1 Zr at 2.84, 1 Zr at 2.92, 2 Zr at 3.26", "distance_beyond_the_edge's_row_A": 2.64, "height_over_the_edge's_row_A": -0.04, "most_displaced_atom_of_the_slab": "Zr, by 0.47 Å", "adatom's_Hirshfeld_moment_muB": 0.0, "change_in_the_work_function_eV": 0.06, "adatom's_rough_share_of_the_motion_along_the_path": 0.9, "atoms_around_the_adatom_A": "In 0.00 0.00 0.00; Zr 0.00 1.60 -2.35; Zr 0.00 -2.88 -0.45; Zr -1.56 -1.32 -2.54; Zr 1.56 -1.32 -2.54; Zr 3.11 1.28 -1.89; Zr -3.11 1.28 -1.89; Zr -3.21 -2.62 -0.49; Zr 3.21 -2.62 -0.49"}}, "clean_surface": {"work_function_eV": {"PBEsol": 3.9, "r²SCAN+rVV10": 3.82, "RPBE": 3.65}, "largest_Hirshfeld_moment_of_an_atom_muB": {"PBEsol": 0.0, "r²SCAN+rVV10": 0.97, "RPBE": 0.48}}, "free_atom": {"moment_muB": {"PBEsol": 1.0, "r²SCAN+rVV10": 1.0, "RPBE": 1.0}}, "notes_on_the_results": {"doubts": ["For the terrace site, saddle on the terrace, site at the brink, saddle of the descent by exchange, site at the step's foot, saddle along the step's foot and clean slab, the program warned in RPBE that it couldn't confirm the electronic state as the lowest.", "The clean slab is magnetic in r²SCAN+rVV10 (up to 0.97 μB on an atom) and RPBE (up to 0.48 μB on an atom), but not in PBEsol. That magnetism may be an error of the functional, which its values then carry."]}, "run_times": ["r²SCAN+rVV10 relaxation of a bulk metal in the DFT code (2 atoms): 15 s on 8 vCPUs (AMD EPYC).", "r²SCAN+rVV10 relaxation of a clean slab (108 atoms): 308 s on one H100.", "PBEsol relaxation of a bulk metal in the DFT code (2 atoms): 10 s on 8 vCPUs (AMD EPYC).", "PBEsol relaxation of a clean slab, 2 runs (108 atoms): 24 to 37 s each on one H100.", "search for sites and paths on the learned potential PET-MAD-S v1.6.0 (109 atoms): 730 s on 8 vCPUs (AMD EPYC).", "PBEsol single points that steer the search in the DFT code, 8 runs (109 atoms): 11 to 26 s each on one H100.", "search for sites and paths on the learned potential PET-OMAD-S v1.0.0, corrected to the DFT points so far, 4 runs (109 atoms): 165 to 562 s each on 8 vCPUs (AMD EPYC, Intel Xeon).", "PBEsol points that settle a minimum, and its search for lower states, in the DFT code, 3 runs (109 atoms): 41 to 45 s each on one H100.", "PBEsol points that settle a saddle, and its search for lower states, in the DFT code, 5 runs (109 atoms): 45 to 73 s each on one H100.", "PBEsol single point of a clean slab, with the search for lower states, in the DFT code (108 atoms): 32 s on one H100.", "PBEsol states of a free atom in the DFT code (1 atoms): 49 s on 8 vCPUs (AMD EPYC).", "PBEsol single points for the adatom's vibrations in the DFT code, 6 runs (109 atoms): 26 to 29 s each on one H100.", "r²SCAN+rVV10 single point of a clean slab, with the search for lower states, in the DFT code (108 atoms): 64 s on one H100.", "r²SCAN+rVV10 states of a free atom in the DFT code (1 atoms): 169 s on 8 vCPUs (AMD EPYC).", "r²SCAN+rVV10 points that settle a minimum, and its search for lower states, in the DFT code, 3 runs (109 atoms): 95 to 181 s each on one H100.", "r²SCAN+rVV10 points that settle a saddle, and its search for lower states, in the DFT code, 4 runs (109 atoms): 127 to 171 s each on one H100.", "RPBE relaxation of a bulk metal in the DFT code (2 atoms): 9 s on 8 vCPUs (AMD EPYC).", "RPBE relaxation of a clean slab, 2 runs (108 atoms): 90 to 130 s each on one H100.", "RPBE single point of a clean slab, with the search for lower states, in the DFT code (108 atoms): 110 s on one H100.", "RPBE states of a free atom in the DFT code (1 atoms): 86 s on 8 vCPUs (AMD EPYC).", "RPBE points that settle a minimum, and its search for lower states, in the DFT code, 3 runs (109 atoms): 95 to 115 s each on one H100.", "RPBE points that settle a saddle, and its search for lower states, in the DFT code, 4 runs (109 atoms): 90 to 191 s each on one H100."]}